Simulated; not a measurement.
{"formula": "Sr6NbO8", "space_group": "Fm-3m", "property": "surface energy and band edges", "of": {"face": "(1 0 0)", "terminations": ["O, with Sr4O2 at 0.38 Å beneath it as cut", "Sr2NbO4, with O at 2.15 Å beneath it as cut"]}, "method": {"name": "r²SCAN on a slab", "program": "dft", "known_error": "We haven't tested such a face's values against measurement."}, "notes": ["The slab was started in the crystal's magnetic order, and no other was tried at the face.", "The surface stress is rough: in our test on one face of a metal, it went from 0.8 to 1.9 N/m with the mesh and the thickness.", "The moments are sizes, for each element's outermost atoms, however deep those lie. Each is within a sphere whose radius is about 0.4 of its atom's shortest bond, so a change in that bond at the face changes the value by that alone.", "The cut breaks 11.8 Sr–O (2.53 to 2.58 Å) and 2.0 Nb–O (2.15 Å) bonds per nm², for the two new faces together.", "The slab's two sides differ, so its energy and stress are their means, and any pair of numbers is in the order of the terminations.", "The slab's atoms weren't shaken in DFT, so any distortion that orders the orbitals at the face may have been missed. In our tests with a U on six faces whose ions have a choice of orbitals, shaking lowered two surface energies, by 12 and 23%.", "The slab is bare and stoichiometric. A learned potential (PET-OMat) chose its cut and starting positions, from which r²SCAN relaxed it, with its middle held. A reconstruction may have been missed.", "The remaining notes are on the crystal's structure and ground state.", "r²SCAN can choose the wrong magnetic order, or give one to a crystal that really has none."], "caution": "Some of these results are doubtful; see the notes after them.", "values": {"mean_surface_energy_J_per_m2": 0.53, "ionisation_energy_eV": null, "electron_affinity_eV": null, "mean_tensile_surface_stress_averaged_over_directions_N_per_m": 1.1, "outer_atoms_move_out_from_slab_middle_A": [{"O": -0.34}, {"Sr": 0.22, "Nb": -0.35, "O": -0.1}], "moment_within_spheres_of_topmost_atoms_μB": [{"Nb": 0.01}, {"Nb": 0.02}], "their_moment_within_spheres_in_the_crystal_μB": [{"Nb": 0.42}, {"Nb": 0.42}]}, "structure": {"cell": {"a": 10.1}, "sites": [["Sr", "24d", 0, 0.25, 0.25], ["Nb", "4a", 0, 0, 0], ["O", "8c", 0.25, 0.25, 0.25], ["O", "24e", 0.2092, 0, 0]], "relaxed_in": "r²SCAN", "starting_structure": "a calculated one from the Alexandria database", "slab": {"atoms": 90, "thickness_A": 30.4, "surface_cell": {"a": 7.13, "b": 7.13, "gamma": 90.5}}}, "ground_state": {"method": "r²SCAN", "program": "dft", "energy_above_hull_meV_per_atom": 65, "magnetic_order": "antiferromagnetic"}, "notes_on_the_results": {"notes": ["Those differ slightly, which adds to the error of any difference between the runs, and can by itself fail a check.", "The slab holds its electrons so weakly that some spill across the vacuum. So its levels are unreliable, and aren't given as values.", "The slab has no gap. That may be because its faces have states of their own or charge passes between them, but also because its d or f electrons have filled other orbitals than in the crystal, so all its values are doubtful.", "The remaining notes are on the crystal's structure and ground state.", "A distortion to a lower symmetry strains the crystal by up to 0.6% and shifts atoms by up to 0.07 Å, which is averaged out in the structure that is given.", "Without a U, the gap in r²SCAN of a compound with moments on an open d shell can be several times too narrow."]}, "run_times": {"this_property": ["The learned potential PET-OMat, first guess at the structure, which DFT may not use (30 atoms): 9 s on 4 vCPUs (AMD EPYC).", "The learned potential PET-OMat, screening and relaxations of candidate slabs, 4 runs: from 68 s (at most 96 atoms, 1 face) to 3.6 min (at most 200 atoms, 2 faces) on 16 vCPUs (AMD EPYC), summing to 8.7 min.", "r²SCAN single point, 2 runs (spin-polarised, cell with vacuum): 17 min (90 atoms, 16 k-points) and 32 min (60 atoms, 64 k-points) on 16 vCPUs (AMD EPYC).", "r²SCAN single point, 2 runs (90 atoms, 64 k-points, spin-polarised, cell with vacuum): 24 to 26 min each on 32 vCPUs (AMD EPYC).", "r²SCAN single point, 13 runs: from 14 s (30 atoms, 72 k-points) to 5.5 min (90 atoms, 12 k-points, spin-polarised, cell with vacuum) on 16 vCPUs (AMD EPYC), summing to 24 min.", "r²SCAN relaxation in a fixed cell, with its SCF unconverged (60 atoms, 16 k-points, spin-polarised, cell with vacuum): 13 min on 16 vCPUs (AMD EPYC).", "r²SCAN relaxation in a fixed cell (60 atoms, 16 k-points, spin-polarised, cell with vacuum, 6 steps): 40 min on 32 vCPUs (AMD EPYC).", "r²SCAN relaxation in a fixed cell, 2 runs (36 k-points, spin-polarised, cell with vacuum, 6 steps): 70 min (60 atoms) and 2.1 h (90 atoms) on 16 vCPUs (AMD EPYC).", "r²SCAN relaxation in a fixed cell, 6 runs (spin-polarised, cell with vacuum): from 1.9 min (60 atoms, 8 k-points, 6 steps) to 8.5 min (90 atoms, 12 k-points, 7 steps) on 16 vCPUs (AMD EPYC), summing to 26 min.", "r²SCAN single point with band energies, 3 runs (spin-polarised): from 9 s (30 atoms, 32 k-points, bands at 1 k-point) to 8.8 min (90 atoms, 12 k-points, bands at 17 k-points, cell with vacuum) on 16 vCPUs (AMD EPYC), summing to 17 min.", "r²SCAN single point with band energies (30 atoms, 16 k-points, bands at 1 k-point, spin-polarised): 18 s on 4 vCPUs (AMD EPYC).", "HSE06 single point with band energies (30 atoms, 16 k-points, bands at 2 k-points, spin-polarised): 48 s on 16 vCPUs (AMD EPYC).", "HSE06 single point, 2 runs (60 atoms, 6 k-points, spin-polarised, cell with vacuum): 5.7 to 6.8 min each on 16 vCPUs (AMD EPYC).", "Together these used 140 vCPU-hours.", "These runs were for 3 cuts of its faces together."]}}